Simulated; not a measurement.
{"formula": "LaGdNi4In2", "space_group": "Pmm2", "property": "relaxed structure and formation energy", "method": {"name": "r²SCAN", "program": "dft", "known_error": "On alloys and other crystals with few anions or none in our tests, it missed measured formation enthalpies by 0.05 eV per atom and volumes by 1.5% on average. Its competing phases and elements may have used any of our builds. Put on one zero, their energies agreed within 0.13 meV per atom in nine of ten, but about one magnetic run in fifty ended in another state."}, "notes": ["A learned potential took the relaxation's first steps, and DFT finished it. No distortion of lower symmetry was looked for, except any that an order of spins or orbitals brings, so the crystal may be unstable against one.", "The hull is built from a list of measured and predicted phases of these elements, in the same method. Most of those were relaxed by a learned potential and then loosely by DFT, which in a few left the potential's cell as it was.", "In our tests the cohesive energies of 22 transition metals missed by 0.4 eV per atom on average, and a compound carries its elements' errors in proportion.", "The states at the Fermi level are averaged over about 0.1 eV.", "A label such as Ni1 counts that element's sites, in the structure's order.", "Our list of phases has no other structure of this formula, so none was compared.", "r²SCAN can choose the wrong magnetic order in a metal."], "caution": "Some of these results are doubtful; see the notes after them.", "values": {"formation_energy_eV_per_atom": -0.427, "energy_above_hull_meV_per_atom": 13, "cohesive_energy_eV_per_atom": 4.35, "band_gap_eV": 0.0, "states_at_fermi_level_per_eV_per_atom": 0.48, "unenhanced_sommerfeld_coefficient_mJ_per_K2_per_mol_of_atoms": 1.14, "density_g_per_cm3": 8.49, "volume_Å3_per_atom": 18.59, "magnetic_order": "ferromagnetic", "kind_of_order_is_decided_in_this_method": false, "net_moment_μB_per_formula_unit": 7.14, "dimensions_of_bonding": 3, "is_polar": true, "nearest_neighbours_Å": {"Ni–Ni": 2.51, "Ni–In": 2.6, "La–Ni": 2.67, "Gd–Ni": 2.68}, "neighbours": {"La": "7 Ni (1 at 2.67, 2 at 2.82 and 4 at 3.10 Å) and 6 In (4 at 3.34 and 2 at 3.44 Å)", "Gd": "7 Ni (1 at 2.68, 2 at 2.83 and 4 at 3.02 Å) and 6 In (4 at 3.33 and 2 at 3.38 Å)", "Ni1": "6 Ni (4 at 2.54 and 2 at 3.03 Å), 2 In at 2.60 Å, 1 La at 2.67 Å and 2 Gd at 2.83 Å", "Ni2": "6 Ni (4 at 2.52 and 2 at 3.03 Å), 2 In at 2.64 Å, 1 Gd at 2.68 Å and 2 La at 2.82 Å", "Ni3": "6 Ni at 2.51 to 2.68 Å, 2 In at 2.72 and 2.82 Å, 2 Gd at 3.02 Å and 2 La at 3.10 Å", "In1": "4 Ni (2 at 2.60 and 2 at 2.72 Å), 4 Gd at 3.33 Å, 2 In at 3.40 Å and 2 La at 3.44 Å", "In2": "4 Ni (2 at 2.64 and 2 at 2.82 Å), 4 La at 3.34 Å, 2 Gd at 3.38 Å and 2 In at 3.40 Å"}, "lowest_mixture_of_other_formulas": [{"formula": "GdNi5", "space_group": "P6/mmm", "share_of_atoms": 0.375, "formation_energy_eV_per_atom": -0.274, "structure_is_from": "the Materials Project"}, {"formula": "GdNi2In", "space_group": "Pmma", "share_of_atoms": 0.25, "formation_energy_eV_per_atom": -0.44, "structure_is_by_analogy": true}, {"formula": "LaIn2", "space_group": "Imma", "share_of_atoms": 0.188, "formation_energy_eV_per_atom": -0.67, "structure_is_from": "the Materials Project"}, {"formula": "LaNiIn", "space_group": "C2/m", "share_of_atoms": 0.188, "formation_energy_eV_per_atom": -0.543, "structure_is_from": "OQMD"}], "energy_above_that_mixture_meV_per_atom": 13}, "structure": {"cell": {"a": 4.048, "b": 5.19, "c": 7.079}, "sites": [["La", "1a", 0, 0, 0], ["Gd", "1b", 0, 0.5, 0.4642], ["Ni", "1a", 0, 0, 0.6228], ["Ni", "1b", 0, 0.5, 0.8432], ["Ni", "2h", 0.5, 0.2581, 0.7267], ["In", "1c", 0.5, 0, 0.3928], ["In", "1d", 0.5, 0.5, 0.0827]], "relaxed_in": "r²SCAN", "before_relaxation": {"source": "a calculated one from the Open Quantum Materials Database", "space_group": "Pmm2", "cell": {"a": 4.075, "b": 5.218, "c": 7.128}, "sites": [["La", "1a", 0, 0, 0], ["Gd", "1b", 0, 0.5, 0.4635], ["Ni", "1a", 0, 0, 0.6214], ["Ni", "1b", 0, 0.5, 0.8427], ["Ni", "2h", 0.5, 0.2568, 0.7264], ["In", "1c", 0.5, 0, 0.3883], ["In", "1d", 0.5, 0.5, 0.0853]]}}, "notes_on_the_results": {"notes": ["The formation energy is relative to double hcp La, ferromagnetic hcp Gd, ferromagnetic fcc Ni and tetragonal In.", "The magnetic order is undecided, since the lowest states are too close to rank with confidence."]}, "run_times": {"relaxation_and_ground_state": ["The learned potential PET-OMat, first guess at the structure, which DFT may not use (8 atoms): 7 s on 4 vCPUs (AMD EPYC).", "r²SCAN single point, 4 runs (8 atoms, spin-polarised): from 11 s (72 k-points) to 18 s (240 k-points, light settings) on 4 vCPUs (AMD EPYC), summing to 60 s.", "r²SCAN single point, 9 runs (spin-polarised): from 10 s (16 atoms, 120 k-points, light settings) to 26 s (16 atoms, 288 k-points) on 16 vCPUs (AMD EPYC), summing to 2.1 min.", "r²SCAN relaxation, 3 runs (spin-polarised): from 20 s (8 atoms, 280 k-points, 6 steps) to 41 s (16 atoms, 288 k-points, 4 steps) on 16 vCPUs (AMD EPYC), summing to 82 s.", "r²SCAN single point with band energies (8 atoms, 576 k-points, bands at 270 k-points, spin-polarised): 23 s on 16 vCPUs (AMD EPYC).", "Together these used 67 vCPU-minutes."]}}